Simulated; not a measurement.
{"material": "amorphous SiO₂/largely crystalline HfO₂ with an oxide layer of Ga, at 10.9×10¹⁴ cations/cm²", "family": "thinner and thicker dipole layers between amorphous silica and largely crystalline hafnia", "design": {"dopant": "Ga", "codopant": null, "share": 50, "cations": 12}, "added_cations_1e14_per_cm2": {"Ga": 10.88}, "method": "Learned potentials made this structure. NEP89 quenched the two films, and PET-MAD relaxed them, and then, with every mass set to 25 u, melted the middle of the stack at 5000 K, held it at 3200 K for 4.5 ps, cooled it to 1400 K in 9 ps and then to 100 K, and relaxed it. r²SCAN at 500 eV (PAW, Γ point, dipole correction) then relaxed it for up to 12 steps, towards 0.12 eV/Å. Atoms tagged 0 stayed where the potentials put them, and those tagged 2 moved as one body. The undoped stacks' and crystalline oxides' values were calculated beforehand in the DFT code, with the same PAW files. A threshold shift is the vacuum step of a blank, which is the same stack with a layer of HfO₂, less this stack's. The blank's layer has as many cations as this one. What HSE06 adds to the blank is taken from a blank with eight. No cell was tested for whether bonds still join the silica to the hafnia.", "check_against_measurements": "At this dose the method failed its check. With La, Al and Y, mean shifts from the blank were 0.37 V off, where predicting no shift gives 0.29, though the three came out in the measured order. From the stack with no layer, which wasn't the check's zero, they were 0.20 V off. The measured values were interpolated or scaled from other doses, and the other elements and quantities are unchecked at this one. No measured shift was compared for Ga.", "limits": "There is no silicon channel, gate metal or fixed charge, and the layer was put at the interface by hand. The potentials have no explicit long-range electrostatics. PET-MAD's energies favour large dipoles more than r²SCAN's do, so it probably exaggerates differences between layers. The slab's free faces can set its gap. The melt's height is fixed by an assumed volume for each oxide, which the added thickness mostly repeats.", "note": "This is one small glass. Its step scatters from glass to glass by 0.6 to 1.2 V, depending on the layer, so only the mean of many is a prediction. A state's shares are as the DFT code divides it among the atoms, and another division would give other shares.", "zero_of_the_shifts": "The blank only adds HfO₂ to HfO₂, which should shift nothing, yet its vacuum step lies 0.41 ± 0.05 V from that of the stack with no layer, for an unknown cause. So the zero of these shifts is unsure by about that much, and those from the blank were mostly more negative than the measured ones.", "threshold_shift_of_all_cells_V": {"mean": 0.132, "standard_error": 0.076, "cells": 128, "mean_from_the_stack_with_no_layer": 0.542}, "r2SCAN": {"vacuum_step_hafnia_less_silica_eV": -1.901, "slab_gap_eV": 3.505, "highest_filled_state_shares": {"Si": 0.0, "O": 0.95, "Hf": 0.01, "Ga": 0.05}, "lowest_empty_state_shares": {"Si": 0.0, "O": 0.51, "Hf": 0.33, "Ga": 0.15}, "threshold_shift_V": 1.196, "largest_force_left_eV_per_angstrom": 0.103, "dopants": {"Ga": {"effective_coordination_number": 4.26, "oxygen_bond_angstrom": 1.879, "share_of_its_oxygens_on_Si": 0.32, "share_of_its_oxygens_on_Hf": 0.53}}, "Si_O_Si_bridges": 42, "oxygens_on_one_Si": 12, "O_O_bonds": 0}, "structure_from_the_learned_potentials": {"cell_angstrom": [10.5, 10.5, 29.0], "elements": "Si Si O O Si O Si O O O O O Si O O O Si O O O O Si O O Si O O O O O Si O O O O O O Si O O Si O O O Si O O O O O O Si O Si O O O Si O Si Si O Si Si Si Si Si O Si O Si O O O O Hf O Hf O O Hf O O Hf Hf Hf O Hf Hf O Hf O O O O O O O O Hf Hf O O O Hf Hf O Hf O O O O O Hf O O Hf Hf O O O Hf O O O O O Hf O O O Hf Hf O O O O Hf Hf Hf O O O O Ga Ga Ga O Ga O Ga Ga Ga Ga Ga O O O O O O O O O Ga O O Ga O O Ga O O O", "tags": "111011001010100101001111001110011000111011100111001000000111101000000110222122221111121121111222212122212212221121122211112111211122212211212121111111111111111111111111111111", "positions_angstrom": [[0.047, 7.415, 11.146], [1.419, 4.857, 11.026], [9.57, 7.504, 9.818], [8.092, 8.083, 7.516], [0.276, 3.007, 8.847], [7.648, 8.424, 12.878], [3.524, 4.917, 7.541], [3.116, 3.634, 6.597], [1.716, 0.237, 10.017], [4.098, 6.416, 5.049], [4.558, 2.916, 11.19], [0.769, 2.7, 5.62], [0.487, 10.408, 11.077], [2.774, 8.664, 6.019], [2.64, 6.227, 7.182], [7.522, 1.348, 9.516], [5.498, 5.743, 5.681], [0.989, 4.305, 9.551], [1.29, 6.825, 5.093], [4.812, 10.078, 5.613], [3.2, 8.688, 10.48], [4.816, 3.574, 9.724], [9.848, 6.814, 12.451], [4.488, 0.327, 10.366], [6.309, 0.128, 5.807], [5.06, 5.32, 7.188], [5.264, 8.211, 11.98], [2.924, 7.464, 12.881], [3.583, 4.436, 9.096], [6.863, 2.955, 7.251], [2.055, 2.389, 6.576], [5.151, 2.286, 8.816], [1.426, 5.366, 14.501], [10.346, 6.828, 7.434], [1.585, 2.335, 8.134], [8.13, 5.674, 8.528], [0.529, 0.879, 12.361], [7.882, 0.151, 10.575], [5.44, 1.978, 13.32], [6.619, 6.899, 5.625], [9.41, 3.338, 11.441], [10.006, 2.459, 10.185], [7.076, 6.682, 10.864], [3.594, 10.123, 8.048], [2.75, 7.057, 5.788], [8.414, 4.429, 10.829], [6.07, 4.557, 9.794], [7.157, 9.219, 10.371], [6.418, 1.572, 5.048], [9.166, 7.465, 5.193], [9.466, 10.457, 10.484], [3.431, 10.082, 6.442], [10.021, 4.987, 5.683], [7.791, 7.989, 5.908], [2.642, 0.963, 6.078], [6.151, 4.342, 5.074], [6.517, 0.387, 7.392], [3.697, 8.568, 12.041], [0.644, 8.862, 11.503], [3.226, 10.115, 9.674], [3.11, 0.453, 14.167], [9.66, 3.036, 7.603], [7.421, 5.376, 9.995], [9.029, 7.041, 8.355], [10.364, 6.546, 5.823], [6.956, 3.012, 5.617], [6.589, 1.735, 8.278], [8.534, 3.008, 5.221], [9.867, 3.431, 6.028], [0.185, 4.243, 12.047], [6.812, 8.126, 11.552], [7.341, 9.453, 5.355], [5.975, 7.397, 23.946], [8.368, 9.146, 21.939], [3.168, 0.396, 23.893], [7.366, 1.916, 13.98], [5.646, 2.147, 22.135], [9.785, 0.393, 22.424], [5.975, 0.397, 23.946], [3.118, 9.147, 21.936], [5.535, 4.714, 15.711], [7.078, 7.498, 19.709], [4.382, 3.428, 20.138], [0.19, 9.333, 19.338], [5.698, 2.751, 18.736], [7.119, 9.146, 23.523], [9.701, 7.417, 20.262], [8.683, 0.806, 16.936], [4.533, 7.396, 22.419], [1.745, 3.548, 19.372], [3.532, 9.22, 19.657], [9.355, 2.268, 18.27], [3.418, 9.011, 17.627], [5.646, 5.646, 22.134], [3.117, 2.148, 21.937], [0.726, 0.393, 23.949], [3.117, 5.65, 21.937], [1.804, 0.068, 19.643], [8.416, 3.897, 23.898], [8.284, 5.93, 19.827], [1.871, 5.644, 23.524], [5.975, 3.898, 23.948], [0.396, 9.145, 22.136], [9.573, 1.608, 15.306], [7.12, 5.646, 23.524], [1.871, 2.144, 23.524], [9.083, 5.348, 14.889], [7.12, 2.145, 23.524], [0.725, 3.894, 23.952], [3.166, 3.896, 23.892], [4.153, 7.302, 20.26], [4.201, 0.425, 15.339], [8.367, 2.147, 21.94], [7.038, 7.82, 17.58], [5.788, 6.291, 17.003], [3.167, 7.397, 23.895], [9.783, 7.394, 22.424], [4.534, 3.897, 22.42], [4.267, 0.419, 20.461], [8.469, 6.212, 17.88], [7.004, 1.222, 19.851], [2.588, 6.154, 19.83], [0.395, 5.644, 22.137], [3.487, 6.424, 15.534], [9.622, 4.045, 20.207], [0.639, 7.382, 16.372], [0.395, 2.145, 22.139], [2.897, 1.936, 19.825], [6.917, 3.471, 15.089], [9.496, 0.095, 20.308], [0.727, 7.394, 23.949], [1.872, 9.143, 23.523], [9.783, 3.894, 22.425], [5.654, 8.701, 16.344], [8.416, 7.397, 23.899], [8.417, 0.395, 23.897], [6.68, 1.314, 17.299], [7.351, 9.733, 20.022], [4.535, 0.398, 22.421], [5.06, 0.024, 17.029], [5.646, 9.147, 22.133], [5.637, 9.419, 18.894], [8.367, 5.648, 21.939], [4.042, 1.431, 18.227], [10.293, 5.507, 13.608], [8.343, 2.547, 19.961], [5.317, 1.146, 11.682], [1.723, 7.913, 19.689], [8.132, 8.961, 14.497], [7.142, 0.721, 11.946], [3.02, 5.881, 13.683], [3.836, 3.201, 12.914], [0.092, 0.67, 14.08], [0.116, 3.684, 18.551], [9.502, 6.286, 16.351], [0.366, 4.972, 17.263], [4.964, 3.674, 17.17], [9.931, 9.447, 14.497], [1.695, 10.414, 14.89], [0.01, 10.027, 17.398], [8.276, 7.86, 15.97], [3.559, 10.01, 12.886], [8.759, 2.626, 12.708], [7.487, 0.152, 15.079], [0.635, 9.134, 15.876], [7.159, 3.995, 19.471], [2.987, 6.111, 17.939], [4.203, 7.451, 16.879], [1.294, 6.434, 10.801], [2.694, 4.586, 11.996], [1.809, 5.875, 16.375], [2.748, 1.936, 13.637], [8.201, 9.545, 18.226], [4.376, 4.601, 13.999]]}, "structure_after_r2SCAN": {"cell_angstrom": [10.5, 10.5, 29.0], "elements": "Si Si O O Si O Si O O O O O Si O O O Si O O O O Si O O Si O O O O O Si O O O O O O Si O O Si O O O Si O O O O O O Si O Si O O O Si O Si Si O Si Si Si Si Si O Si O Si O O O O Hf O Hf O O Hf O O Hf Hf Hf O Hf Hf O Hf O O O O O O O O Hf Hf O O O Hf Hf O Hf O O O O O Hf O O Hf Hf O O O Hf O O O O O Hf O O O Hf Hf O O O O Hf Hf Hf O O O O Ga Ga Ga O Ga O Ga Ga Ga Ga Ga O O O O O O O O O Ga O O Ga O O Ga O O O", "tags": "111011001010100101001111001110011000111011100111001000000111101000000110222122221111121121111222212122212212221121122211112111211122212211212121111111111111111111111111111111", "positions_angstrom": [[0.05, 7.443, 11.11], [1.421, 4.898, 10.895], [9.532, 7.524, 9.818], [8.092, 8.083, 7.516], [0.279, 3.02, 8.804], [7.685, 8.37, 12.673], [3.524, 4.917, 7.541], [3.116, 3.634, 6.597], [1.718, 0.244, 9.933], [4.098, 6.416, 5.049], [4.51, 2.824, 11.082], [0.769, 2.7, 5.62], [0.485, 10.423, 10.974], [2.774, 8.664, 6.019], [2.64, 6.227, 7.182], [7.51, 1.392, 9.528], [5.498, 5.743, 5.681], [0.953, 4.365, 9.432], [1.29, 6.825, 5.093], [4.812, 10.078, 5.613], [3.175, 8.664, 10.384], [4.801, 3.514, 9.653], [9.911, 6.826, 12.435], [4.515, 0.27, 10.322], [6.309, 0.128, 5.807], [5.06, 5.32, 7.188], [5.244, 8.282, 11.92], [2.881, 7.502, 12.784], [3.582, 4.432, 9.088], [6.863, 2.955, 7.251], [2.055, 2.389, 6.576], [5.1, 2.236, 8.725], [1.51, 5.257, 14.315], [10.346, 6.828, 7.434], [1.585, 2.335, 8.134], [8.13, 5.674, 8.528], [0.543, 0.936, 12.217], [7.881, 0.13, 10.51], [5.45, 1.974, 13.225], [6.619, 6.899, 5.625], [9.419, 3.354, 11.359], [10.013, 2.469, 10.125], [6.928, 6.666, 10.741], [3.594, 10.123, 8.048], [2.75, 7.057, 5.788], [8.421, 4.488, 10.836], [6.106, 4.424, 9.748], [7.128, 9.224, 10.23], [6.418, 1.572, 5.048], [9.166, 7.465, 5.193], [9.464, 10.449, 10.375], [3.431, 10.082, 6.442], [10.021, 4.987, 5.683], [7.791, 7.989, 5.908], [2.642, 0.963, 6.078], [6.151, 4.342, 5.074], [6.517, 0.387, 7.392], [3.663, 8.592, 11.942], [0.646, 8.894, 11.444], [3.225, 10.111, 9.634], [3.052, 0.495, 14.006], [9.66, 3.036, 7.603], [7.389, 5.347, 9.95], [9.029, 7.041, 8.355], [10.364, 6.546, 5.823], [6.956, 3.012, 5.617], [6.589, 1.735, 8.278], [8.534, 3.008, 5.221], [9.867, 3.431, 6.028], [0.22, 4.239, 11.928], [6.76, 8.131, 11.403], [7.341, 9.453, 5.355], [5.9, 7.384, 23.609], [8.292, 9.133, 21.602], [3.092, 0.383, 23.556], [7.38, 1.916, 13.865], [5.57, 2.134, 21.798], [9.709, 0.38, 22.087], [5.899, 0.384, 23.609], [3.042, 9.135, 21.6], [5.541, 4.759, 15.438], [7.028, 7.479, 19.375], [4.33, 3.417, 19.818], [0.159, 9.291, 19.073], [5.639, 2.768, 18.386], [7.043, 9.133, 23.186], [9.629, 7.409, 19.95], [8.66, 0.776, 16.723], [4.458, 7.384, 22.082], [1.718, 3.582, 19.115], [3.479, 9.191, 19.322], [9.343, 2.256, 18.015], [3.384, 8.987, 17.299], [5.57, 5.633, 21.797], [3.042, 2.135, 21.6], [0.65, 0.38, 23.612], [3.042, 5.637, 21.6], [1.754, 0.046, 19.317], [8.34, 3.885, 23.561], [8.191, 5.898, 19.516], [1.795, 5.631, 23.187], [5.899, 3.885, 23.611], [0.32, 9.132, 21.799], [9.512, 1.628, 15.115], [7.044, 5.633, 23.187], [1.795, 2.131, 23.187], [9.132, 5.193, 14.722], [7.044, 2.133, 23.188], [0.65, 3.882, 23.615], [3.09, 3.883, 23.555], [4.094, 7.282, 19.945], [4.192, 0.428, 15.115], [8.291, 2.135, 21.603], [7.076, 7.782, 17.251], [5.791, 6.279, 16.777], [3.091, 7.384, 23.558], [9.707, 7.381, 22.087], [4.458, 3.885, 22.083], [4.191, 0.409, 20.133], [8.472, 6.167, 17.595], [6.94, 1.199, 19.54], [2.544, 6.101, 19.504], [0.319, 5.632, 21.8], [3.568, 6.383, 15.26], [9.563, 4.039, 19.908], [0.683, 7.348, 16.052], [0.319, 2.132, 21.802], [2.854, 1.918, 19.494], [6.937, 3.508, 14.905], [9.433, 0.078, 19.982], [0.651, 7.381, 23.612], [1.796, 9.13, 23.186], [9.707, 3.881, 22.088], [5.675, 8.685, 16.06], [8.34, 7.384, 23.562], [8.341, 0.382, 23.56], [6.658, 1.378, 17.011], [7.268, 9.71, 19.713], [4.459, 0.385, 22.084], [5.1, 0.018, 16.752], [5.57, 9.134, 21.796], [5.554, 9.419, 18.622], [8.291, 5.636, 21.602], [4.022, 1.421, 17.91], [10.355, 5.428, 13.476], [8.28, 2.52, 19.641], [5.336, 1.093, 11.629], [1.666, 7.854, 19.345], [8.155, 8.958, 14.269], [7.164, 0.641, 11.91], [3.054, 5.862, 13.439], [3.839, 3.186, 12.768], [0.069, 0.726, 13.914], [0.082, 3.69, 18.295], [9.561, 6.234, 16.109], [0.402, 4.998, 17.055], [4.888, 3.687, 16.837], [9.929, 9.488, 14.26], [1.659, 10.482, 14.755], [-0.049, 9.96, 17.137], [8.331, 7.783, 15.676], [3.473, 10.049, 12.732], [8.78, 2.598, 12.596], [7.467, 0.101, 14.934], [0.638, 9.11, 15.618], [7.113, 3.983, 19.15], [3.019, 6.097, 17.644], [4.226, 7.454, 16.589], [1.286, 6.473, 10.702], [2.717, 4.617, 11.824], [1.868, 5.841, 16.115], [2.712, 1.993, 13.521], [8.102, 9.543, 17.906], [4.467, 4.628, 13.705]]}, "run_times": ["melt and quench of 2 cells with the learned potential PET-MAD, 64 runs (174 atoms): 2,351 to 6,699 s each on 4 vCPUs (AMD EPYC, Intel Xeon).", "r²SCAN relaxation, 128 runs (174 atoms): 99 to 1,350 s each on 16 vCPUs (AMD EPYC, Intel Xeon).", "HSE06 single point, 4 runs (174 atoms): 418 to 975 s each on 16 vCPUs (AMD EPYC, Intel Xeon)."]}